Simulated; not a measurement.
{"stack_from_the_bottom_up": "Ru(0001) | HfSi2(001)", "subject": "The electrical resistance and the adhesion of a clean, sharp join of two conductors, as at the floor of a via in a chip's wiring.", "series": ["Sharp joins with Ru(0001) (what changes is the other conductor, and with it the match of the lattices)", "Sharp joins with HfSi2(001) (what changes is the other conductor, and with it the match of the lattices)"], "method": {"structure": "Plane-wave PAW r²SCAN in our DFT code, at 0 K, with a smooth cutoff centred on 450 eV and no spin–orbit coupling. The slab has 169 atoms and 107 Å², with vacuum beyond it and a dipole correction. Its crystals share one plane lattice, at which each bulk was relaxed along the normal. Each lead's outer planes keep that bulk's spacing, and the upper ones move as one block. The rest was relaxed with 8 k-points in the plane and 0.2 eV of Gaussian smearing, without spin.", "search": "The learned potentials PET-MAD-XS and PET-MAD proposed forms, in 360 relaxations and short anneals. Those varied each crystal's translation and twin, and the number of each lead's atoms at its face (by whole formula units), which come from or go to its bulk. 2 of 2 independent searches ended within 0.01 J/m² of PET-MAD's lowest. r²SCAN relaxed 6 forms, and the lowest that kept both leads' crystals whole is given, whose start PET-MAD had put 0.03 J/m² over its own. The faces, their terminations and orientation, and the repeat were chosen, and not searched. The interfaces were kept sharp, so mixing and reaction weren't tried.", "resistance": "Landauer transmission at zero bias between two semi-infinite perfect crystals, from plane-wave PAW DFT in our DFT code, in r²SCAN, PBEsol, LAK (the meta-GGA of Lebeda, Aschebrock and Kümmel) and PBEsol+SOC (with spin–orbit coupling), all on one structure. The junction's potential comes from a slab of 314 atoms, with about 15 Å or more of each crystal, k-points that span 38 Å or more, a Gaussian smearing of 0.1 eV and no search for lower electronic states. Each crystal's potential comes from a bulk run of its own. The plane waves fade out smoothly around 450 eV in r²SCAN, 360 eV in PBEsol, 570 eV in LAK and 360 eV in PBEsol+SOC. The conductance per area, G, is averaged over the electrons' energies at 300 K, with the atoms at rest, and is summed over 58 inequivalent k-points in r²SCAN, on a fixed mesh of 14×8. With G₁ and G₂ the perfect crystals' ballistic conductances, the specific resistance is 1/G − (1/G₁ + 1/G₂)/2, a formula that takes the arriving electrons' directions to be randomised. 1 fΩ m² is 10⁻¹⁵ Ω m².", "adhesion": "The work of adhesion parts two materials. A bare lead is left with a perfect, pure face, for which any atoms come from or go to its bulk. Each half keeps the stack's plane lattice, and was shaken and relaxed by r²SCAN, with no search for reconstructions. The energies are single points with 18 k-points and 0.15 eV of smearing, extrapolated to none, each with a search for lower electronic states, which tries other magnetic orders in r²SCAN only. PBEsol and RPBE use r²SCAN's structures, scaled evenly to their own mean volume of the two leads."}, "checks_and_errors": {"resistance": "This method missed its lab check. On sharp joins of 27 pairs of elemental metals, the main method differed from the resistances measured in cold, mostly sputtered multilayers by a factor of 1.8 on average, with 16 too high, and several off by over threefold. A magnet counted by a quarter of the sum of its two spins' resistances. Without the 4 pairs that mix most in those samples the mean factor was 1.6. Where two pairs' measurements differ by over 75%, it ordered them rightly 83% of the time. Through a layer of h-BN it was many orders of magnitude under the one measurement, whose transferred sheet may not have been in clean contact. We found no usable measurement for a conducting liner, a residue or a compound's join. As a second code, SIESTA with TBtrans repeated 88 of our smaller junctions in PBEsol, on the same structures and by the same formula. Of those, 53 had a liner or residue, and 81 were drawn at random. It gave no result on 2 more. It hadn't finished 2 more. Our DFT code's whole resistance differed from SIESTA's by a median 1.9%, and by at most 17%.", "adhesion": "Works of adhesion missed our lab check, on 12 similar pairs, nearly all with Cu. Clean cells at 0 K differed from the measurements, most of which were made hot, by 99% of their size on average (10 too high).", "our_tests_of_these_stacks": "In 12 stacks, longer leads with refined k-points moved the resistance by under 4%, but by 9% through graphene. In eight, denser k-points moved the work by under 1%. Relaxing 4 Å more of each lead moved the work by up to 3%, and the resistance by up to 4% in six joins and by 5, 9 and 21% through three crystalline films. In 12 joins drawn at random, a search of twice the effort from another seed found a form over 0.01 J/m² lower once, by 0.02 J/m². Another orientation can change both values far more. ", "limits": "A real join is often rough, mixed or contaminated. A small repeat has no widely spaced misfit dislocations, and fixes the crystals' orientation and strain."}, "layers_in_r²SCAN": {"lower Ru": {"crystal": "hcp", "surface_cells": 17, "principal_strains_in_the_plane_percent": [1.4, -1.8], "strain_along_the_normal_percent": 0.1}, "upper HfSi2": {"crystal": "C49", "axes_of_its_indices_A": [3.7, 14.6, 3.6], "surface_cells": 4, "principal_strains_in_the_plane_percent": [1.8, -1.3], "strain_along_the_normal_percent": 0.0, "least_angle_between_its_closest_rows_and_those_of_the_crystal_below_deg": 11}, "atoms_added_to_the_lower_and_the_upper_lead's_perfect_face": [0, 0]}, "resistance": {"by_method": {"r²SCAN": {"specific_resistance_fOhm_m2": 3.44, "conductance_per_fOhm_m2": 0.2013, "perfect_crystal's_ballistic_conductance_per_fOhm_m2": {"lower Ru": 1.69, "upper HfSi2": 0.406}, "percent_of_channels_reflected": {"lower Ru": 88.1, "upper HfSi2": 50.5}, "percent_that_must_reflect_for_want_of_a_channel_at_the_same_wavevector_of_this_cell": {"lower Ru": 76.0, "upper HfSi2": 0.0}, "change_in_the_resistance_on_every_other_k_point_percent": -2.9}, "PBEsol": {"specific_resistance_fOhm_m2": 3.34, "conductance_per_fOhm_m2": 0.2073, "perfect_crystal's_ballistic_conductance_per_fOhm_m2": {"lower Ru": 1.68, "upper HfSi2": 0.421}, "percent_of_channels_reflected": {"lower Ru": 87.7, "upper HfSi2": 50.8}, "percent_that_must_reflect_for_want_of_a_channel_at_the_same_wavevector_of_this_cell": {"lower Ru": 75.0, "upper HfSi2": 0.0}, "change_in_the_resistance_on_every_other_k_point_percent": -3.5}, "LAK": {"specific_resistance_fOhm_m2": 3.44, "conductance_per_fOhm_m2": 0.2029, "perfect_crystal's_ballistic_conductance_per_fOhm_m2": {"lower Ru": 1.7, "upper HfSi2": 0.419}, "percent_of_channels_reflected": {"lower Ru": 88.1, "upper HfSi2": 51.6}, "percent_that_must_reflect_for_want_of_a_channel_at_the_same_wavevector_of_this_cell": {"lower Ru": 75.0, "upper HfSi2": 0.0}, "change_in_the_resistance_on_every_other_k_point_percent": -3.6}, "PBEsol+SOC": {"specific_resistance_fOhm_m2": 3.42, "conductance_per_fOhm_m2": 0.2031, "perfect_crystal's_ballistic_conductance_per_fOhm_m2": {"lower Ru": 1.66, "upper HfSi2": 0.418}, "percent_of_channels_reflected": {"lower Ru": 87.8, "upper HfSi2": 51.4}, "percent_that_must_reflect_for_want_of_a_channel_at_the_same_wavevector_of_this_cell": {"lower Ru": 75.0, "upper HfSi2": 0.0}, "change_in_the_resistance_on_every_other_k_point_percent": -4.0}}, "range_across_methods_as_percent_of_their_mean": 3.0, "what_it_adds_to_a_via_of_10_by_10_nm_in_r²SCAN_ohm": 34.4, "specific_resistance_if_the_join_scattered_every_electron_at_random_from_r²SCAN's_leads_fOhm_m2": 1.53}, "adhesion": {"lower Ru | upper HfSi2": {"work_of_adhesion_J_m2": {"r²SCAN": 3.66, "PBEsol": 3.92, "RPBE": 3.06}, "work_functions_of_the_parted_faces_in_r²SCAN_eV": {"lower half": 4.97, "upper half": 4.42}}}, "other_low_forms": [{"r²SCAN_energy_over_the_given_form_J_m2": 0.021, "atoms_added_to_the_lower_and_the_upper_lead's_perfect_face": [0, 3], "r²SCAN_specific_resistance_fOhm_m2": 3.36, "doubts": ["Some of these results are doubtful; see the notes after them."], "notes_on_the_results": {"doubts": ["In r²SCAN: a crystal's potential in the slab strays from its bulk's by over 0.15 eV somewhere, so the slab may be too short."]}}], "with_copper_for_comparison": {"Cu(111) | Ru(0001)": {"specific_resistance_fOhm_m2": {"r²SCAN": 1.05, "PBEsol": 1.06, "LAK": 1.04}, "work_of_adhesion_J_m2": {"r²SCAN": 3.33, "PBEsol": 3.56, "RPBE": 2.57}}, "Cu(111) | HfSi2(001)": {"specific_resistance_fOhm_m2": {"r²SCAN": 5.27, "PBEsol": 5.09, "LAK": 5.31, "PBEsol+SOC": 5.19}, "work_of_adhesion_J_m2": {"r²SCAN": 2.37, "PBEsol": 2.6, "RPBE": 1.78}}}, "bonds_and_charges_in_r²SCAN": {"lower Ru | upper HfSi2": {"spacing_of_the_two_first_layers_A": 2.06, "their_ranges_of_heights_A": [0.94, 0.28], "pairs_of_the_two_materials": {"Ru-Si": {"shortest_A": 2.31, "within_3.07_A": {"per_nm2": 21.5, "mean_A": 2.47}}, "Ru-Hf": {"shortest_A": 2.5, "within_3.48_A": {"per_nm2": 18.7, "mean_A": 3.09}}}, "atoms_at_the_interface": {"lower Ru": {"Ru": {"atoms": 17, "mean_bader_charge_e": -0.27}}, "upper HfSi2": {"Hf": {"atoms": 4, "mean_bader_charge_e": 1.57}, "Si": {"atoms": 8, "mean_bader_charge_e": -0.11}}}}, "the leads' deeper relaxed planes": {"lower Ru": {"Ru": {"atoms": 34, "mean_bader_charge_e": 0.01}}, "upper HfSi2": {"Hf": {"atoms": 12, "mean_bader_charge_e": 1.48}, "Si": {"atoms": 24, "mean_bader_charge_e": -0.78}}}, "net_bader_charge_e_per_nm2": {"lower Ru": -4.1, "upper HfSi2": 4.1}}, "notes": ["In r²SCAN, PBEsol, LAK and PBEsol+SOC: a crystal's potential in the slab strays from its bulk's by over 0.15 eV somewhere, so the slab may be too short."], "structure": {"about": "The relaxed slab. Its first 34 atoms and its next 36 are perfect crystal, which the lower and the upper lead continue.", "cell_A": [[7.2334, 0.0, 0.0], [-0.2555, 14.8187, 0.0], [0.0, 0.0, 35.0]], "atoms_A": [["Ru", -0.006, 0.0, 8.634], ["Ru", 6.757, 2.615, 8.634], ["Ru", 6.286, 5.23, 8.634], ["Ru", 5.816, 7.845, 8.634], ["Ru", 5.345, 10.46, 8.634], ["Ru", 4.875, 13.076, 8.634], ["Ru", 4.66, 0.872, 8.634], ["Ru", 4.189, 3.487, 8.634], ["Ru", 3.718, 6.102, 8.634], ["Ru", 3.248, 8.717, 8.634], ["Ru", 2.777, 11.332, 8.634], ["Ru", 2.307, 13.947, 8.634], ["Ru", 2.092, 1.744, 8.634], ["Ru", 1.621, 4.359, 8.634], ["Ru", 1.15, 6.974, 8.634], ["Ru", 0.68, 9.589, 8.634], ["Ru", 0.209, 12.204, 8.634], ["Ru", 0.763, 13.656, 6.5], ["Ru", 0.548, 1.453, 6.5], ["Ru", 0.077, 4.068, 6.5], ["Ru", 6.84, 6.683, 6.5], ["Ru", 6.37, 9.298, 6.5], ["Ru", 5.899, 11.913, 6.5], ["Ru", 5.428, 14.528, 6.5], ["Ru", 5.213, 2.324, 6.5], ["Ru", 4.743, 4.939, 6.5], ["Ru", 4.272, 7.554, 6.5], ["Ru", 3.802, 10.169, 6.5], ["Ru", 3.331, 12.785, 6.5], ["Ru", 3.116, 0.581, 6.5], ["Ru", 2.645, 3.196, 6.5], ["Ru", 2.175, 5.811, 6.5], ["Ru", 1.704, 8.426, 6.5], ["Ru", 1.234, 11.041, 6.5], ["Hf", 3.017, 0.253, 24.516], ["Hf", 4.698, 7.662, 24.516], ["Hf", 6.634, 0.253, 24.516], ["Hf", 1.081, 7.662, 24.516], ["Si", 0.984, 12.947, 24.516], ["Si", 2.92, 5.537, 24.516], ["Si", 4.601, 12.947, 24.516], ["Si", 6.537, 5.537, 24.516], ["Si", 2.839, 10.015, 24.516], ["Si", 4.775, 2.605, 24.516], ["Si", 6.455, 10.015, 24.516], ["Si", 1.158, 2.605, 24.516], ["Hf", 1.021, 10.821, 26.336], ["Hf", 2.957, 3.412, 26.336], ["Hf", 4.638, 10.821, 26.336], ["Hf", 6.574, 3.412, 26.336], ["Si", 2.799, 12.945, 26.336], ["Si", 4.735, 5.536, 26.336], ["Si", 6.415, 12.945, 26.336], ["Si", 1.118, 5.536, 26.336], ["Si", 1.199, 1.059, 26.336], ["Si", 2.88, 8.468, 26.336], ["Si", 4.816, 1.059, 26.336], ["Si", 6.497, 8.468, 26.336], ["Hf", 3.017, 0.253, 28.156], ["Hf", 4.698, 7.662, 28.156], ["Hf", 6.634, 0.253, 28.156], ["Hf", 1.081, 7.662, 28.156], ["Si", 0.984, 12.947, 28.156], ["Si", 2.92, 5.537, 28.156], ["Si", 4.601, 12.947, 28.156], ["Si", 6.537, 5.537, 28.156], ["Si", 2.839, 10.015, 28.156], ["Si", 4.775, 2.605, 28.156], ["Si", 6.455, 10.015, 28.156], ["Si", 1.158, 2.605, 28.156], ["Ru", 0.793, 13.715, 15.037], ["Ru", 0.603, 1.485, 15.033], ["Ru", 0.15, 4.064, 15.031], ["Ru", 6.834, 6.684, 15.066], ["Ru", 6.366, 9.24, 14.976], ["Ru", 5.873, 11.909, 15.081], ["Ru", 5.321, 14.516, 14.997], ["Ru", 5.264, 2.259, 14.953], ["Ru", 4.793, 4.988, 15.224], ["Ru", 4.28, 7.551, 14.802], ["Ru", 3.85, 10.125, 15.005], ["Ru", 3.278, 12.857, 15.046], ["Ru", 3.151, 0.653, 14.786], ["Ru", 2.757, 3.225, 15.73], ["Ru", 2.204, 5.848, 14.985], ["Ru", 1.807, 8.505, 14.962], ["Ru", 1.106, 11.072, 15.633], ["Ru", 7.217, -0.009, 12.912], ["Ru", 6.784, 2.628, 12.917], ["Ru", 6.29, 5.221, 12.926], ["Ru", 5.835, 7.828, 12.845], ["Ru", 5.381, 10.475, 12.904], ["Ru", 4.859, 13.051, 12.917], ["Ru", 4.684, 0.874, 12.801], ["Ru", 4.177, 3.492, 12.928], ["Ru", 3.718, 6.066, 12.859], ["Ru", 3.262, 8.754, 12.834], ["Ru", 2.761, 11.339, 12.924], ["Ru", 2.29, 13.931, 12.87], ["Ru", 2.081, 1.782, 12.826], ["Ru", 1.654, 4.346, 12.937], ["Ru", 1.148, 6.985, 12.905], ["Ru", 0.687, 9.605, 12.897], ["Ru", 0.217, 12.189, 12.994], ["Ru", 0.755, 13.65, 10.768], ["Ru", 0.539, 1.447, 10.764], ["Ru", 0.09, 4.069, 10.766], ["Ru", 6.853, 6.668, 10.763], ["Ru", 6.381, 9.305, 10.755], ["Ru", 5.911, 11.914, 10.773], ["Ru", 5.44, 14.509, 10.756], ["Ru", 5.223, 2.34, 10.752], ["Ru", 4.754, 4.928, 10.774], ["Ru", 4.27, 7.549, 10.751], ["Ru", 3.811, 10.188, 10.761], ["Ru", 3.33, 12.778, 10.766], ["Ru", 3.109, 0.578, 10.747], ["Ru", 2.656, 3.213, 10.781], ["Ru", 2.172, 5.81, 10.759], ["Ru", 1.7, 8.426, 10.76], ["Ru", 1.231, 11.053, 10.802], ["Hf", 2.968, 0.332, 17.264], ["Hf", 4.814, 7.682, 17.271], ["Hf", 6.667, 0.382, 17.282], ["Hf", 1.013, 7.548, 17.263], ["Si", 1.045, 12.91, 17.247], ["Si", 3.041, 5.371, 17.143], ["Si", 4.692, 12.988, 17.027], ["Si", 6.47, 5.256, 17.043], ["Si", 6.369, 10.354, 17.003], ["Si", 4.847, 3.079, 17.068], ["Si", 2.672, 9.828, 17.011], ["Si", 0.866, 2.765, 17.057], ["Hf", 1.05, 10.819, 19.017], ["Hf", 2.936, 3.383, 19.063], ["Hf", 4.626, 10.825, 19.016], ["Hf", 6.55, 3.412, 19.165], ["Si", 2.835, 12.955, 18.961], ["Si", 4.733, 5.542, 19.053], ["Si", 6.426, 12.98, 18.977], ["Si", 1.12, 5.486, 19.045], ["Si", 1.185, 1.192, 19.039], ["Si", 2.87, 8.482, 18.977], ["Si", 4.795, 1.207, 18.982], ["Si", 6.526, 8.649, 18.972], ["Hf", 3.023, 0.277, 20.859], ["Hf", 4.707, 7.705, 20.849], ["Hf", 6.624, 0.286, 20.854], ["Hf", 1.077, 7.69, 20.855], ["Si", 0.999, 12.952, 20.83], ["Si", 2.919, 5.539, 20.848], ["Si", 4.611, 12.947, 20.835], ["Si", 6.543, 5.557, 20.864], ["Si", 2.842, 9.999, 20.839], ["Si", 4.748, 2.593, 20.893], ["Si", 6.459, 10.058, 20.843], ["Si", 1.167, 2.606, 20.907], ["Hf", 1.029, 10.813, 22.672], ["Hf", 2.955, 3.41, 22.7], ["Hf", 4.639, 10.812, 22.666], ["Hf", 6.571, 3.408, 22.686], ["Si", 2.804, 12.952, 22.673], ["Si", 4.734, 5.553, 22.691], ["Si", 6.419, 12.956, 22.672], ["Si", 1.118, 5.552, 22.696], ["Si", 1.201, 1.048, 22.698], ["Si", 2.881, 8.475, 22.683], ["Si", 4.811, 1.052, 22.701], ["Si", 6.497, 8.496, 22.68]]}, "run_times": ["r²SCAN relaxation of a bulk crystal, in our DFT code (2 atoms): 7 s on 8 vCPUs (AMD EPYC).", "r²SCAN relaxation of a bulk crystal, in our DFT code (6 atoms): 14 s on 16 vCPUs (AMD EPYC).", "r²SCAN relaxation of the bulk crystals on their common plane lattice, in our DFT code (6 atoms): 51 s on 16 vCPUs (AMD EPYC).", "search for the stack's forms with the learned potentials PET-MAD-XS and PET-MAD, 2 runs (169 atoms): 1,142 to 1,179 s each on 16 vCPUs (AMD EPYC).", "r²SCAN relaxation of the stack, in our DFT code, 6 runs (168 to 172 atoms): 370 to 2,136 s each on 32 vCPUs (AMD EPYC 9755, Intel Xeon).", "r²SCAN single point of a strained bulk crystal, in our DFT code, 2 runs (2 to 6 atoms): 31 to 54 s each on 16 vCPUs (AMD EPYC).", "r²SCAN single point, in our DFT code, 3 runs (84 to 172 atoms): 32 to 94 s each on one H100.", "r²SCAN relaxation of one of the parted halves, in our DFT code, 2 runs (84 to 85 atoms): 128 to 229 s each on 16 vCPUs (Intel Xeon).", "r²SCAN single point, in our DFT code (85 atoms): 2,491 s on 16 vCPUs (Intel Xeon).", "PBEsol relaxation of a bulk crystal, in our DFT code (2 atoms): 10 s on 8 vCPUs (AMD EPYC).", "PBEsol relaxation of a bulk crystal, in our DFT code (6 atoms): 24 s on 16 vCPUs (Intel Xeon).", "PBEsol single point, in our DFT code, 2 runs (84 to 85 atoms): 566 to 945 s each on 16 vCPUs (Intel Xeon).", "RPBE relaxation of a bulk crystal, in our DFT code (2 atoms): 7 s on 8 vCPUs (AMD EPYC).", "RPBE relaxation of a bulk crystal, in our DFT code (6 atoms): 60 s on 16 vCPUs (Intel Xeon).", "RPBE single point, in our DFT code, 2 runs (84 to 85 atoms): 531 to 543 s each on 16 vCPUs (AMD EPYC, Intel Xeon).", "r²SCAN single point, in our DFT code, in which at least one calculation stopped for want of memory: 2,445 s on 16 vCPUs (Intel Xeon).", "PBEsol single point, in our DFT code (169 atoms): 39 s on one H100.", "RPBE single point, in our DFT code (169 atoms): 42 s on one H100.", "r²SCAN transmission in our DFT code, 2 runs (314 to 317 atoms): 283 to 319 s each on one H100.", "transmission in our DFT code, with no result as it stopped with an error: 3 s on one H100.", "PBEsol transmission in our DFT code (314 atoms): 3,609 s on 32 vCPUs (AMD EPYC).", "LAK transmission in our DFT code (314 atoms): 452 s on one H100.", "transmission in our DFT code, with no result as it ran out of memory: 128 s on one H100.", "PBEsol+SOC transmission in our DFT code, in which at least one calculation stopped for want of memory: 4 s on 32 vCPUs (AMD EPYC 9755).", "PBEsol+SOC transmission in our DFT code (314 atoms): 1,749 s on one H100."]}